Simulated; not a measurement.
{"formula": "BiNiSbO6", "space_group": "P4_2nm", "property": "phonon spectrum", "method": {"name": "harmonic phonons by finite displacements in r²SCAN+U", "program": "The DFT code for the forces and phonopy 4.13 for the interpolation, with our own scripts for the force constants and sums", "known_error": "In our tests of r²SCAN on magnetic insulators, mostly with a U, the highest optical frequency at Γ, without any longitudinal shift, was typically 1% from the measured one and at worst 35% (17 crystals), and the entropy, which lacks the spins' part, up to 22% too low (4)."}, "notes": ["The force constants are from frozen waves at 8 distinct wavevectors, on a superlattice that is at least 9 Å across.", "Its magnetic state has less symmetry than its space group, as has any distortion that comes with it, which can split modes, and where it makes two kinds of one named point, the softer is listed.", "On a superlattice under 10 Å across the displacements may be off by 5% or more, since it has few of the long waves on which they rest.", "The sums over the modes are given whether or not the crystal survives to each temperature, and leave out anharmonicity, thermal expansion and the spins' part.", "An instability between the calculated wavevectors could be missed, as could a weak one to a uniform strain.", "The Debye temperature is that of a Debye spectrum with the same mean frequency, and can lie far from the usual one, which rests on the sound waves.", "The dispersion's lines are in the reciprocal axes of the conventional cell, and run from Γ up to the wave that doubles the primitive cell. A point with * is interpolated, which is least sure for the lowest branches, and can make a real mode imaginary. On a superlattice under 10 Å across, a low mode with * can be off by half or more, as one was in our test of HfVGe. The moments make some equivalent directions unlike. Each line is only one of those, and its indices don't say which. Without the LO–TO splitting, its longitudinal modes may be too low at ζ = 0, and any interpolated point is less sure.", "The vibrations are calculated without spin–orbit coupling, which can shift them with such heavy atoms.", "The remaining notes are on the crystal's structure and ground state.", "In our tests on oxides of divalent Mn or Ni, the gap in r²SCAN with a U was mostly too narrow, by up to 1.8 eV.", "r²SCAN+U can choose the wrong magnetic order, or give one to a crystal that really has none."], "caution": "Some of these results are doubtful; see the notes after them.", "structure": {"cell": {"a": 4.747, "c": 9.491}, "sites": [["Bi", "2a", 0, 0, 0], ["Ni", "2a", 0, 0, 0.3317], ["Sb", "2a", 0, 0, 0.6653], ["O", "4c", 0.1871, 0.1871, 0.5035], ["O", "4c", 0.1943, 0.1943, 0.8246], ["O", "4c", 0.2021, 0.2021, 0.1684]], "relaxed_in": "r²SCAN+U (U = 2.4 eV on Ni)", "starting_structure": "a calculated one from the Alexandria database"}, "values": {"has_imaginary_modes": false, "highest_frequency_cm-1": 743, "optical_frequencies_at_gamma_cm-1": [81, 81, 92, 139, 139, 142, 166, 173, 173, 212, 212, 219, 220, 233, 233, 237, 237, 246, 251, 252, 252, 275, 275, 281, 285, 331, 351, 440, 440, 443, 473, 473, 489, 499, 512, 512, 551, 551, 557, 567, 591, 591, 601, 605, 605, 614, 629, 672, 672, 727, 737], "frequencies_at_zone_boundary_cm-1": {"Z": [53, 53, 56, 56, 115, 115, 124, 124, 137, 137, 177, 177, 204, 204, 212, 212, 232, 232, 242, 242, 251, 251, 256, 256, 271, 271, 285, 285, 344, 344, 444, 444, 471, 471, 493, 493, 513, 513, 552, 552, 553, 553, 588, 588, 601, 601, 607, 607, 628, 628, 676, 676, 734, 734], "A": [75, 75, 90, 90, 125, 125, 139, 140, 174, 174, 202, 202, 202, 203, 206, 210, 210, 211, 226, 229, 246, 252, 252, 252, 294, 294, 302, 302, 321, 321, 449, 450, 462, 466, 479, 479, 482, 493, 521, 521, 526, 532, 558, 558, 587, 587, 609, 609, 659, 659, 698, 699, 735, 740], "M": [76, 76, 89, 89, 111, 111, 141, 141, 156, 156, 200, 200, 209, 209, 214, 214, 228, 228, 241, 241, 250, 250, 261, 261, 276, 276, 288, 288, 332, 332, 445, 445, 463, 463, 482, 482, 488, 488, 519, 519, 530, 530, 557, 557, 591, 591, 606, 606, 659, 659, 698, 698, 738, 738], "X": [95, 95, 115, 115, 134, 134, 145, 145, 157, 157, 164, 164, 190, 190, 198, 198, 229, 229, 237, 237, 260, 260, 265, 265, 279, 279, 300, 300, 331, 331, 437, 437, 467, 467, 472, 472, 490, 490, 497, 497, 532, 532, 582, 582, 607, 607, 613, 613, 670, 670, 692, 692, 731, 731], "R": [101, 101, 115, 115, 138, 138, 142, 142, 156, 156, 179, 179, 187, 187, 205, 206, 219, 219, 237, 237, 244, 244, 247, 247, 298, 298, 310, 310, 323, 323, 444, 444, 463, 463, 476, 476, 490, 491, 500, 500, 528, 528, 581, 581, 606, 606, 615, 615, 670, 670, 694, 694, 728, 728]}, "dispersion_cm-1": {"(ζ, 0, 0)": {"ζ = 0": [0, 0, 0, 81, 81, 92, 139, 139, 142, 166, 173, 173, 212, 212, 219, 220, 233, 233, 237, 237, 246, 251, 252, 252, 275, 275, 281, 285, 331, 351, 440, 440, 443, 473, 473, 489, 499, 512, 512, 551, 551, 557, 567, 591, 591, 601, 605, 605, 614, 629, 672, 672, 727, 737], "ζ = 1/4*": [53, 77, 88, 97, 100, 125, 127, 146, 146, 161, 165, 174, 190, 206, 215, 221, 226, 236, 241, 245, 246, 252, 257, 261, 274, 278, 285, 295, 323, 350, 436, 439, 454, 469, 470, 484, 490, 503, 518, 524, 526, 551, 566, 579, 599, 609, 610, 613, 651, 657, 671, 676, 727, 742], "ζ = 1/2": [95, 95, 115, 115, 134, 134, 145, 145, 157, 157, 164, 164, 190, 190, 198, 198, 229, 229, 237, 237, 260, 260, 265, 265, 279, 279, 300, 300, 331, 331, 437, 437, 467, 467, 472, 472, 490, 490, 497, 497, 532, 532, 582, 582, 607, 607, 613, 613, 670, 670, 692, 692, 731, 731]}, "(ζ, ζ, 0)": {"ζ = 0": [0, 0, 0, 81, 81, 92, 139, 139, 142, 166, 173, 173, 212, 212, 219, 220, 233, 233, 237, 237, 246, 251, 252, 252, 275, 275, 281, 285, 331, 351, 440, 440, 443, 473, 473, 489, 499, 512, 512, 551, 551, 557, 567, 591, 591, 601, 605, 605, 614, 629, 672, 672, 727, 737], "ζ = 1/4*": [57, 71, 87, 113, 120, 133, 138, 153, 153, 159, 162, 174, 187, 194, 215, 222, 230, 235, 240, 242, 244, 256, 266, 266, 268, 275, 287, 300, 315, 354, 435, 442, 457, 461, 478, 481, 488, 500, 511, 516, 526, 556, 557, 582, 592, 607, 608, 610, 651, 670, 679, 687, 727, 743], "ζ = 1/2": [76, 76, 89, 89, 111, 111, 141, 141, 156, 156, 200, 200, 209, 209, 214, 214, 228, 228, 241, 241, 250, 250, 261, 261, 276, 276, 288, 288, 332, 332, 445, 445, 463, 463, 482, 482, 488, 488, 519, 519, 530, 530, 557, 557, 591, 591, 606, 606, 659, 659, 698, 698, 738, 738]}, "(0, 0, ζ)": {"ζ = 0": [0, 0, 0, 81, 81, 92, 139, 139, 142, 166, 173, 173, 212, 212, 219, 220, 233, 233, 237, 237, 246, 251, 252, 252, 275, 275, 281, 285, 331, 351, 440, 440, 443, 473, 473, 489, 499, 512, 512, 551, 551, 557, 567, 591, 591, 601, 605, 605, 614, 629, 672, 672, 727, 737], "ζ = 1/4*": [28, 28, 59, 74, 74, 102, 138, 138, 146, 150, 175, 175, 196, 212, 212, 230, 233, 233, 233, 239, 239, 252, 252, 270, 273, 273, 276, 286, 335, 349, 442, 442, 472, 472, 488, 490, 511, 512, 512, 551, 551, 552, 576, 589, 589, 606, 606, 608, 617, 634, 673, 677, 729, 738], "ζ = 1/2": [53, 53, 56, 56, 115, 115, 124, 124, 137, 137, 177, 177, 204, 204, 212, 212, 232, 232, 242, 242, 251, 251, 256, 256, 271, 271, 285, 285, 344, 344, 444, 444, 471, 471, 493, 493, 513, 513, 552, 552, 553, 553, 588, 588, 601, 601, 607, 607, 628, 628, 676, 676, 734, 734]}}, "density_of_states": {"bin_width_cm-1": 40, "percent_of_modes": [0, 2, 6, 9, 8, 11, 11, 6, 3, 0, 1, 9, 8, 5, 5, 6, 5, 2, 4]}, "mean_frequency_cm-1": 365, "mean_frequency_by_element_cm-1": {"Bi": 159, "Ni": 223, "Sb": 232, "O": 445}, "debye_temperature_of_the_mean_frequency_K": 700, "widest_gap_cm-1": 80, "branch_groups": [{"branches": 30, "range_cm-1": [0, 355], "kinetic_energy_percent": {"O": 44, "Ni": 19, "Bi": 19, "Sb": 18}}, {"branches": 22, "range_cm-1": [435, 700], "kinetic_energy_percent": {"O": 95}}, {"branches": 2, "range_cm-1": [726, 743], "kinetic_energy_percent": {"O": 98}}], "zero_point_energy_meV_per_atom": 67.9, "vibrational_free_energy_meV_per_atom": {"50 K": 68, "100 K": 66, "200 K": 58, "298 K": 42, "600 K": -42, "1000 K": -209}, "vibrational_entropy_J_per_K_mol_atoms": {"50 K": 1.0, "100 K": 4.4, "200 K": 12.0, "298 K": 18.8, "600 K": 33.7, "1000 K": 45.8}, "isochoric_heat_capacity_J_per_K_mol_atoms": {"50 K": 2.5, "100 K": 7.6, "200 K": 14.8, "298 K": 18.9, "600 K": 23.1, "1000 K": 24.2}, "isochoric_specific_heat_at_298_K_J_per_g_K": 0.35, "mean_on_site_force_constant_N_per_m": {"Bi": 449, "Ni": 193, "Sb": 518, "O": 218}, "rms_displacement_along_one_axis_at_298_K_Å": {"Bi": 0.057, "Ni": 0.065, "Sb": 0.055, "O": 0.081}, "rms_displacement_along_one_axis_at_0_K_Å": {"Bi": 0.026, "Ni": 0.038, "Sb": 0.028, "O": 0.055}, "rms_displacement_by_axis_at_298_K_Å": {"Bi": {"c": 0.05, "perpendicular to c": 0.06}, "Ni": {"c": 0.057, "perpendicular to c": 0.069}, "Sb": {"c": 0.05, "perpendicular to c": 0.058}, "O": {"c": 0.066, "perpendicular to c": 0.088}}}, "ground_state": {"method": "r²SCAN+U", "program": "dft", "energy_above_hull_meV_per_atom": 17, "magnetic_order": "antiferromagnetic"}, "notes_on_the_results": {"notes": ["No Born charges could be had, so the LO–TO splitting is left out near Γ, and the top of each band of modes may be too low. So may the highest frequency, and any gap between the bands may be too wide or not be real.", "The zone's boundary is listed only where a wave doubles the cell. The softest mode there has 55% of its kinetic energy on Bi, 23% on Sb and 14% on O, and moves the atoms mostly perpendicular to c. Bi moves furthest.", "The forces are those of its calculated antiferromagnetic order at 0 K.", "The remaining notes are on the crystal's structure and ground state.", "The ground state's band edges weren't searched for again with spin–orbit coupling, so its gap with that may be too wide."]}, "run_times": {"this_property": ["r²SCAN+U single point, 245 runs (spin-polarised): from 93 s (36 atoms, 144 k-points) to 7.5 min (72 atoms, 72 k-points) on 16 vCPUs, summing to 18 h.", "PBEsol+U single point, 2 runs (36 atoms, 24 k-points, spin-polarised): 29 to 42 s each on 4 vCPUs (AMD EPYC).", "PBEsol+U single point (36 atoms, 224 k-points, spin-polarised): 74 s on 16 vCPUs (AMD EPYC).", "PBEsol+U search for the lowest filling of the orbitals (36 atoms, 12 k-points, spin-polarised, light settings): 40 s on 4 vCPUs (AMD EPYC).", "PBEsol+U relaxation, 2 runs (36 atoms, spin-polarised): 43 s (90 k-points, 2 steps) and 45 s (54 k-points, 6 steps) on 16 vCPUs (AMD EPYC).", "PBEsol+U single point with band energies, 2 runs (36 atoms, 224 k-points, spin-polarised): 66 s (bands at 5 k-points) and 3.2 min (bands at 175 k-points) on 16 vCPUs (AMD EPYC).", "phonopy, phonon spectrum and thermal properties from given force constants (18 atoms): 3 s on 4 vCPUs (AMD EPYC).", "phonopy, phonon density of states from given force constants (18 atoms): 2 s on 4 vCPUs (AMD EPYC).", "phonopy, phonon dispersion from given force constants (18 atoms): 2 s on 4 vCPUs (AMD EPYC).", "Together these used 284 vCPU-hours."]}}